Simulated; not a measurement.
{"formula": "Zr3Al2O", "space_group": "P4_132", "property": "surface energy and work function", "of": {"face": "(1 0 0)", "termination": "Zr, with Al at 0.20 Å beneath it as cut"}, "method": {"name": "r²SCAN on a slab", "program": "dft", "known_error": "In our r²SCAN tests, work functions were 0.2 eV too low on average and up to 0.7 (37 faces of 16 crystals), and five elements' mean surface energies within 21% of measurement; compounds' are untested."}, "notes": ["The surface stress is rough: in our test on one face of a metal, it went from 0.8 to 1.9 N/m with the mesh and the thickness.", "The cut breaks 25.8 Zr–Al (3.02 to 3.15 Å), 14.7 Zr–Zr (3.06 to 3.11 Å), 7.4 Zr–O (2.30 Å) and 3.7 Al–Al (2.72 Å) bonds per nm², for the two new faces together.", "The slab is bare and stoichiometric. A learned potential (PET-OMat) chose its cut and starting positions, from which r²SCAN relaxed it. A reconstruction may have been missed, and no other thickness was tried."], "values": {"surface_energy_J_per_m2": 1.95, "work_function_eV": 3.47, "tensile_surface_stress_averaged_over_directions_N_per_m": 1.5, "outer_atoms_move_out_from_slab_middle_A": {"Zr": -0.1}}, "structure": {"cell": {"a": 7.368}, "sites": [["Zr", "12d", 0.125, 0.2055, 0.4555], ["Al", "8c", 0.0722, 0.0722, 0.0722], ["O", "4a", 0.375, 0.375, 0.375]], "relaxed_in": "r²SCAN", "starting_structure": "a calculated one from the Alexandria database", "slab": {"atoms": 48, "thickness_A": 14.7, "surface_cell": {"a": 7.37, "b": 7.37, "gamma": 90.0}}}, "ground_state": {"method": "r²SCAN", "program": "dft", "energy_above_hull_meV_per_atom": 4, "magnetic_order": "none"}, "run_times": {"this_property": ["The learned potential PET-OMat, first guess at the structure, which DFT may not use (24 atoms): 7 s on 4 vCPUs (AMD EPYC).", "The learned potential PET-OMat, screening and relaxations of candidate slabs, 5 runs: from 48 s (at most 112 atoms, 1 face) to 3.4 min (at most 200 atoms, 3 faces) on 16 vCPUs (AMD EPYC), summing to 9.5 min.", "r²SCAN relaxation in a fixed cell, 5 runs (cell with vacuum): from 53 s (48 atoms, 25 k-points, 5 steps) to 89 s (48 atoms, 20 k-points, 7 steps) on 16 vCPUs (AMD EPYC), summing to 5.8 min.", "r²SCAN single point, 7 runs: from 29 s (24 atoms, 576 k-points) to 87 s (72 atoms, 36 k-points, cell with vacuum) on 16 vCPUs (AMD EPYC), summing to 7.0 min.", "r²SCAN single point (24 atoms, 576 k-points): 6.5 min on 4 vCPUs (Intel Xeon Platinum 8259CL).", "Together these used 6.4 vCPU-hours.", "These runs were for 5 cuts of its faces together."]}}